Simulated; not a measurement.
{"formula": "YSc4Ag5", "space_group": "P4/mmm", "property": "electric field gradients and quadrupole couplings", "method": {"name": "r²SCAN", "program": "dft", "known_error": "In our tests on 74 crystals, 83 quadrupole couplings of various elements lay typically 10% from the measured ones, and within 25% four times in five, though small ones can be far off."}, "notes": ["The gradients are for atoms at rest. Vzz is the tensor's principal value of largest size. A coupling is the size of eQVzz/h, for the isotope's tabulated quadrupole moment Q (Stone, IAEA, INDC(NDS)-0833, 2021). A site's number counts its element's sites in the structure's order."], "caution": "Some of these results are doubtful; see the notes after them.", "structure": {"cell": {"a": 3.453, "c": 17.326}, "sites": [["Y", "1a", 0, 0, 0], ["Sc", "2g", 0, 0, 0.2078], ["Sc", "2g", 0, 0, 0.4027], ["Ag", "1d", 0.5, 0.5, 0.5], ["Ag", "2h", 0.5, 0.5, 0.1149], ["Ag", "2h", 0.5, 0.5, 0.3045]], "relaxed_in": "r²SCAN", "starting_structure": "a calculated one from the Alexandria database"}, "values": {"sites": {"Y": {"Vzz_1e21_V_per_m2": -3.86, "asymmetry": 0.0}, "Sc1": {"Vzz_1e21_V_per_m2": 0.58, "asymmetry": 0.0, "Vzz_axis": "along c", "isotope": "45Sc", "quadrupole_coupling_size_MHz": 3.09, "highest_NQR_line_MHz": 0.663}, "Sc2": {"Vzz_1e21_V_per_m2": 0.1, "asymmetry": 0.0, "Vzz_axis": "along c", "isotope": "45Sc", "quadrupole_coupling_size_MHz": 0.512, "highest_NQR_line_MHz": 0.11}, "Ag1": {"Vzz_1e21_V_per_m2": 0.45, "asymmetry": 0.0}, "Ag2": {"Vzz_1e21_V_per_m2": -0.85, "asymmetry": 0.0}, "Ag3": {"Vzz_1e21_V_per_m2": -1.09, "asymmetry": 0.0}}}, "ground_state": {"method": "r²SCAN", "program": "dft", "energy_above_hull_meV_per_atom": 6, "magnetic_order": "none"}, "notes_on_the_results": {"notes": ["At Sc1, a coarser mesh of k-points changes the gradient by 6%.", "At Sc2, a coarser mesh of k-points changes the gradient by 33%.", "At Y, Ag1, Ag2 and Ag3, a coarser mesh of k-points may change the gradient by up to a quarter, or by 0.04 × 10²¹ V/m² where it is small."]}, "run_times": {"this_property": ["r²SCAN single point with electric field gradients (10 atoms, 1,944 k-points): 16 s on 16 vCPUs (AMD EPYC).", "r²SCAN single point with electric field gradients (10 atoms, 900 k-points): 30 s on 4 vCPUs (AMD EPYC).", "Together these used 6.3 vCPU-minutes."]}}